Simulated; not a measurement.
{"formula": "PtTeSe4", "space_group": "C2/m", "property": "relaxed structure and formation energy", "method": {"name": "r²SCAN+rVV10", "program": "our DFT code", "known_error": "On layered crystals in our tests, it missed measured formation enthalpies by 0.08 eV per atom and volumes by 1.9% on average. Its competing phases and elements may have used any of our builds. Put on one zero, their energies agreed within 0.13 meV per atom in nine of ten, but about one magnetic run in fifty ended in another state."}, "notes": ["The values with spin–orbit coupling rest on a further run, with no atom moved. All the others leave it out. In our tests on six compounds, our DFT code and VASP differed by 0.01 eV per atom on average in the coupling's effect on the formation energy.", "The hull is built from a list of measured and predicted phases of these elements, in the same method. Most of those were relaxed by a learned potential and then loosely by DFT, which in a few left the potential's cell as it was.", "In our tests the cohesive energies of 22 transition metals missed by 0.4 eV per atom on average, and a compound carries its elements' errors in proportion.", "A label such as Se1 counts that element's sites, in the structure's order.", "The formation energy is relative to fcc Pt, trigonal Te and trigonal Se.", "Our list of phases has no other structure of this formula, so none was compared.", "Without spin–orbit coupling, a narrow gap in r²SCAN+rVV10 of a compound of Sb, Te, Hg or Tl can be too wide as well as too narrow."], "caution": "Some of these results are doubtful; see the notes after them.", "values": {"formation_energy_eV_per_atom": -0.165, "energy_above_hull_meV_per_atom": 63, "cohesive_energy_eV_per_atom": 3.4, "band_gap_eV": 0.11, "gap_is_direct": false, "least_direct_gap_eV": 0.38, "density_g_per_cm3": 7.15, "volume_Å3_per_atom": 24.71, "magnetic_order": "none", "formation_energy_with_spin_orbit_eV_per_atom": -0.155, "band_gap_with_spin_orbit_eV": 0.13, "least_direct_gap_with_spin_orbit_eV": 0.37, "dimensions_of_bonding": 2, "is_polar": false, "nearest_neighbours_Å": {"Pt–Se": 2.53, "Te–Se": 2.79}, "neighbours": {"Pt": "6 Se (2 at 2.53 and 4 at 2.54 Å) [PtSe₆ octahedron, angles 83 to 97°]", "Te": "6 Se (4 at 2.79 and 2 at 2.80 Å) [TeSe₆ octahedron, angles 83 to 97°]", "Se1": "1 Pt at 2.53 Å and 2 Te at 2.79 Å", "Se2": "2 Pt at 2.54 Å (97° apart) and 1 Te at 2.80 Å"}, "shortest_distances_of_other_pairs_Å": {"Pt–Pt": 3.8}, "lowest_mixture_of_other_formulas": [{"formula": "PtSe2", "space_group": "P-3m1", "share_of_atoms": 0.5, "formation_energy_eV_per_atom": -0.443, "structure_is_from": "the Materials Project"}, {"formula": "TeSe2", "space_group": "C2", "share_of_atoms": 0.5, "formation_energy_eV_per_atom": -0.014, "structure_is_from": "the Materials Project"}], "energy_above_that_mixture_meV_per_atom": 63}, "structure": {"cell": {"a": 12.075, "b": 3.797, "c": 6.588, "beta": 101.02}, "sites": [["Pt", "2a", 0, 0, 0], ["Te", "2d", 0, 0.5, 0.5], ["Se", "4i", 0.1329, 0, 0.3474], ["Se", "4i", 0.3791, 0, 0.0923]], "relaxed_in": "r²SCAN+rVV10", "before_relaxation": {"source": "a calculated one from the Open Quantum Materials Database", "space_group": "P-1", "cell": {"a": 3.844, "b": 6.468, "c": 6.669, "alpha": 98.97, "beta": 90.18, "gamma": 105.07}, "sites": [["Pt", "1a", 0, 0, 0], ["Te", "1f", 0.5, 0, 0.5], ["Se", "2i", 0.1109, 0.2557, 0.3394], ["Se", "2i", 0.3994, 0.7685, 0.0989]]}}, "notes_on_the_results": {"notes": ["DFT reaches this structure both by itself and after a learned potential has taken the relaxation's first steps. No distortion of lower symmetry was looked for, except any that an order of spins or orbitals brings, so the crystal may be unstable against one.", "With a gap as narrow as this crystal's, r²SCAN+rVV10 can put the wrong valley lowest, as it does in Ge.", "The crystal's relaxation began in space group P-1 with 6 atoms in the primitive cell, and ended within 0.03 Å of the higher symmetry of space group C2/m.", "Through its 6 Se, Pt shares edges with 2 Pt and 4 Te. Through its 6 Se, Te shares edges with 4 Pt and 2 Te.", "The strongest bonds, judged by their lengths, form layers, and the shortest contact between those is Se–Se at 3.65 Å.", "No moments survive from a start with parallel spins.", "The band gap is indirect, from a point near k = (0.15, 0.15, −0.21) to a point near k = (0.83, 0.27, 0.26). The least direct gap lies at a point near k = (0.31, 0.18, −0.21). Here k is in the reciprocal axes of the conventional cell.", "Spin–orbit coupling changes the gap by at most a third, and on average narrows the direct gaps by under a third of the least one, so the bands are taken not to be inverted by it."]}, "run_times": {"relaxation_and_ground_state": ["The learned potential PET-MAD, first guess at the structure, which DFT may not use (6 atoms): 13 s on 4 vCPUs (AMD EPYC).", "Our DFT code, r²SCAN+rVV10 single point, 5 runs (6 atoms): from 7 s (84 k-points, light settings) to 13 s (72 k-points, spin-polarised) on 4 vCPUs (AMD EPYC), summing to 49 s.", "Our DFT code, r²SCAN+rVV10 single point, 2 runs (6 atoms, 360 k-points): 10 to 13 s each on 16 vCPUs (AMD EPYC).", "Our DFT code, r²SCAN+rVV10 relaxation, 4 runs (6 atoms): from 8 s (128 k-points, 2 steps) to 17 s (288 k-points, 6 steps) on 16 vCPUs (AMD EPYC), summing to 46 s.", "Our DFT code, r²SCAN+rVV10 single point with band energies, 3 runs (6 atoms, 160 k-points): from 9 s (bands at 91 k-points) to 12 s (bands at 390 k-points) on 16 vCPUs (AMD EPYC), summing to 32 s.", "Our DFT code, r²SCAN+rVV10 single point with band energies (6 atoms, 160 k-points, bands at 15 k-points): 11 s on 4 vCPUs (AMD EPYC).", "Our DFT code, r²SCAN+rVV10+SOC single point with band energies, 2 runs (6 atoms, 84 k-points): 11 s (bands at 17 k-points) and 18 s (with a search for the band edges over many further k-points) on 16 vCPUs (AMD EPYC).", "Together these used 40 vCPU-minutes."]}}